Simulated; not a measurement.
{"formula": "Tb3Ga5O12", "space_group": "Ia-3d", "property": "relaxed structure and formation energy", "method": {"name": "r²SCAN", "program": "our DFT code", "known_error": "On compounds of trivalent lanthanides with 4f in the core in our tests, it missed measured volumes by 1.5% and five formation enthalpies by 0.1 eV per atom on average. Its competing phases and elements may have used any of our builds. Put on one zero, their energies agreed within 0.13 meV per atom in nine of ten, but about one magnetic run in fifty ended in another state."}, "notes": ["A learned potential took the relaxation's first steps, and DFT finished it. No distortion of lower symmetry was looked for, except any that an order of spins or orbitals brings, so the crystal may be unstable against one.", "The hull is built from a list of measured and predicted phases of these elements, in the same method. Most of those were relaxed by a learned potential and then loosely by DFT, which in a few left the potential's cell as it was.", "A label such as Ga1 counts that element's sites, in the structure's order.", "Our list of phases has no other structure of this formula, so none was compared.", "Tb is calculated as trivalent, with its 4f electrons held in the core, so their moment and levels are left out. Its PAW file is pslibrary's, regenerated with an added f projector that was set by agreement with VASP.", "Holding 4f in the core leaves false steps in formation energy from one lanthanide to the next. In our tests against measurement, and relative to La₂O₃, the sesquioxides in plain r²SCAN are bound too weakly by 0.4 eV for each Pr, 0.25 for Nd and 0.1 for Sm, and too strongly by up to 0.1 for Tb to Er and 0.2 for Tm. Gd's and Lu's, with 4f in the valence, are 0.15 and 0.2 too weak on that scale. The steps are smaller in alloys. The energy above the hull mostly cancels these steps. A frozen 4f shell overstates the lanthanides' contraction. In our r²SCAN tests against measured cells, insulators' volumes were typically 2% too large with Pr or Nd and 1 to 2% too small with Dy to Tm, against 0.5% too large with Y, La or Lu. Tb's filled 4f level can really lie above the anions' bands, and narrow the gap greatly. Tb₂O₃'s measured optical gap is 3.8 eV (quoted by Gillen et al., arXiv:1208.0503), while in our test HSE06 gave 5.1 with Tb's 4f shell frozen.", "The gap in r²SCAN is usually too narrow, unless a real 4f level lies inside it."], "structure": {"cell": {"a": 12.304}, "sites": [["Tb", "24c", 0.125, 0, 0.25], ["Ga", "16a", 0, 0, 0], ["Ga", "24d", 0.375, 0, 0.25], ["O", "96h", 0.028, 0.0551, 0.6497]], "relaxed_in": "r²SCAN", "before_relaxation": {"source": "a calculated one from the Materials Project", "space_group": "Ia-3d", "cell": {"a": 12.318}, "sites": [["Tb", "24c", 0.125, 0, 0.25], ["Ga", "16a", 0, 0, 0], ["Ga", "24d", 0.375, 0, 0.25], ["O", "96h", 0.0278, 0.0554, 0.6497]]}}, "values": {"formation_energy_eV_per_atom": -2.83, "energy_above_hull_meV_per_atom": 0, "band_gap_eV": 4.17, "gap_is_direct": true, "least_direct_gap_eV": 4.17, "density_g_per_cm3": 7.26, "volume_Å3_per_atom": 11.64, "magnetic_order_without_4f_moments": "none", "dimensions_of_bonding": 3, "is_polar": false, "nearest_neighbours_Å": {"Ga–O": 1.85, "Tb–O": 2.35}, "neighbours": {"Tb": "8 O (4 at 2.35 and 4 at 2.44 Å)", "Ga1": "6 O at 1.99 Å [GaO₆ octahedron, angles 84 to 96°]", "Ga2": "4 O at 1.85 Å [GaO₄ tetrahedron, angles 99 to 115°]", "O": "2 Ga at 1.85 and 1.99 Å (127° apart) and 2 Tb at 2.35 and 2.44 Å"}, "shortest_distances_of_other_pairs_Å": {"Tb–Ga": 3.08, "Ga–Ga": 3.44, "Tb–Tb": 3.77}, "lowest_mixture_of_other_formulas": [{"formula": "TbGaO3", "space_group": "Pnma", "share_of_atoms": 0.75, "formation_energy_eV_per_atom": -3.016, "structure_is_from": "the Materials Project"}, {"formula": "Ga2O3", "space_group": "C2/m", "share_of_atoms": 0.25, "formation_energy_eV_per_atom": -2.087, "structure_is_from": "the Materials Project"}], "energy_above_that_mixture_meV_per_atom": -46}, "measured": ["The measured hardness is 15.7 GPa, a Vickers hardness, corrected for its variation with load, by microindentation, on the (111) face of a single crystal (Sirdeshmukh et al., Bulletin of Materials Science, 2001).", "Measured: density 7.13 g/cm³ (theoretical density)."], "notes_on_the_results": {"notes": ["Through its 8 O, Tb shares edges with 4 Tb and 6 Ga, and corners with 4 Ga. Through its 6 O, Ga1 shares edges with 6 Tb, and corners with 6 Ga (Ga–O–Ga 127°). Through its 4 O, Ga2 shares edges with 2 Tb, and corners with 4 Tb and 4 Ga (Ga–O–Ga 127°).", "The formation energy is relative to hcp Tb (taken without spin, though weak 5d moments would lower that metal by about 20 meV per atom in r²SCAN with 4f frozen), α-Ga and O₂ molecules.", "The relaxed crystal is itself among the listed phases, one from the Materials Project, and the Materials Project or the COD lists a sample in its space group.", "No moments survive from a start with parallel spins.", "The band gap is direct, at Γ."]}, "run_times": {"relaxation_and_ground_state": ["The learned potential PET-OMat, first guess at the structure, which DFT may not use (80 atoms): 11 s on 4 vCPUs (AMD EPYC).", "Our DFT code, r²SCAN single point (80 atoms, 3×3×3 k-mesh, spin-polarised): 54 s on 4 vCPUs (Intel Xeon 6975P-C).", "Our DFT code, r²SCAN single point (80 atoms, 4×4×4 k-mesh): 4 s on one H100 GPU.", "Our DFT code, r²SCAN relaxation (80 atoms, 3×3×3 k-mesh, 5 steps): 24 s on 16 vCPUs (AMD EPYC).", "Our DFT code, r²SCAN single point with band energies, 2 runs (80 atoms, 3×3×3 k-mesh): 34 s (bands at 2 k-points) and 48 s (bands at 8 k-points) on 4 vCPUs (Intel Xeon 6975P-C).", "Our DFT code, r²SCAN single point with band energies (80 atoms, 3×3×3 k-mesh, bands at 8 k-points): 19 s on 16 vCPUs (AMD EPYC).", "Together these used 21 vCPU-minutes and 4 s of an H100."]}}